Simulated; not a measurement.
{"formula": "Cs4Cd2PbSn", "space_group": "Amm2", "property": "Bader charges", "method": {"name": "r²SCAN, with Bader's analysis of the density", "program": "our DFT code", "known_error": "In our tests on over 100 crystals, our DFT code's and VASP's mean charges of an element differed by 0.01 e in the median, and by about 0.3 e at most, in perchlorates, where our DFT code's match a calculation with all the electrons."}, "notes": ["A Bader charge is not an oxidation state: in a salt it's usually smaller, and in an alloy it also counts how the atoms share the space.", "Our own script averages the atoms' charges, and gives any maximum of the density on a bond between two like atoms of a non-metal or metalloid to those atoms.", "The values leave out spin–orbit coupling.", "The remaining notes are on the crystal's structure and ground state.", "Without spin–orbit coupling, the gap in r²SCAN of a compound of Pb, Bi or Po can be far wider than the real one, as it is in PbTe and Bi₂Te₃."], "values": {"mean_charges_e": {"Cs": 0.67, "Cd": -0.28, "Pb": -1.05, "Sn": -1.05}, "mean_basin_volumes_Å3": {"Cs": 45.8, "Cd": 41.4, "Pb": 57.3, "Sn": 56.1}}, "structure": {"cell": {"a": 7.077, "b": 12.129, "c": 8.837}, "sites": [["Cs", "4d", 0, 0.1669, 0], ["Cs", "4e", 0.5, 0.1686, 0.2993], ["Cd", "4c", 0.2522, 0, 0.6533], ["Pb", "2a", 0, 0, 0.4038], ["Sn", "2b", 0.5, 0, 0.8971]], "relaxed_in": "r²SCAN", "starting_structure": "a calculated one from the Open Quantum Materials Database"}, "ground_state": {"method": "r²SCAN", "program": "our DFT code", "energy_above_hull_meV_per_atom": 0, "magnetic_order": "none"}, "run_times": {"this_property": ["Our DFT code, r²SCAN single point with Bader charges (8 atoms, 120 k-points): 31 s on 4 vCPUs (Intel Xeon)."]}}